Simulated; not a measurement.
{"pair": "Cu–Zr", "atomic_numbers": [29, 40], "series": ["Short-range repulsion between Cu and another atom", "Short-range repulsion between Zr and another atom"], "about": "The energy of two neutral atoms as they're pushed together, over that of the separate atoms in the same method. It sets how an ion scatters and slows in plasma etching, sputtering and implantation. Each value is that of the lowest electronic state found with the nuclei at rest. A real collision can be too fast to stay in that state, and can eject electrons, and in a solid the neighbours change the last few eV.", "method": "All-electron calculations in PySCF, spin-unrestricted, with scalar relativity (spin-free X2C), Gaussian nuclei, density fitting and no spin–orbit coupling. The basis is Dyall's uncontracted all-electron triple-zeta one, to which we added even-tempered diffuse functions, and d and f functions in its gaps. It has no counterpoise correction. Of the functionals, r²SCAN is the main one, and only ωB97M-V has a term for dispersion.", "search": "At each distance r²SCAN searched the spins and the numbers of filled σ, π, δ and φ orbitals, in the like double-zeta basis, with real orbitals and the symmetry C2v. It moved one electron at a time, tried the neighbouring distances' configurations and orbitals, and tried opposite spins on the two atoms. The other methods ranked up to twelve of its configurations within 2 eV of its lowest, in that basis. Its own lowest few and each of theirs were then run in the triple-zeta basis, where each method gives its lowest. They all start from r²SCAN's orbitals, so they can miss a state that it puts higher or lacks, as where Hartree–Fock would part the two spins further, or slide into another of the same symmetry. No solution's stability was tested, so one may be a saddle point, and too high. For each free atom, up to eight within 2 eV were run in every method. A d-block atom was also run from every high-spin filling of its s and d orbitals, and of their hybrids. Under about 100 eV, Hartree–Fock then made a like search of its own for the pair, and gives the lower of its two results. MP2 and CCSD(T) weren't run on that search's states.", "correlated_methods": "CCSD(T) is unrestricted MP2 in the triple-zeta basis, plus the difference between CCSD(T) and MP2 in the double-zeta one, without its highest empty orbitals. For the pair it's the lowest over the configurations that are lowest in r²SCAN, ωB97M-V or MP2. A run with an amplitude over 0.6 has broken down, and isn't counted, for the pair or for an atom. CCSD(T) also needs the same Hartree–Fock determinant in both bases. So under 100 eV it isn't given where a jump in the difference between their MP2 correlation energies suggests otherwise, as at about 0.2% of points. MP2 and CCSD(T) correlate the outer 29 of the 69 electrons, and are given only at distances where a gap still lies between those and the rest. In MP2 tests of four heavy pairs that freeze shallow shells, that raised the repulsion by up to 4% at 20 to 110 eV, and by up to 16% at a few eV.", "formulas": "ZBL, Kr–C and Molière aren't calculations of this pair. They're the general screened Coulomb formulas that simulators of sputtering and implantation use, with the last two on Firsov's screening length, as in SDTrimSP's manual (Mutzke et al., report IPP 2019-02).", "numerical_checks": "A sample of 89 pairs was searched again, about twice as widely. Atoms with open d shells are the hardest to search, and there is one such atom in 39 of those pairs, and two in 14. Of the sample's 1845 distances, the second search was over 0.05 eV lower at 5 (at worst by 0.08 eV, for Mg–La at 2.2 Å, or 4% of its energy of 2.11 eV), and the first at 4 (at worst by 0.12 eV, for Br–Zr at 2 Å, or 7.1% of its energy of -1.67 eV). At 24 test geometries of 12 pairs, a much finer grid, exact integrals on the same density, and dropping fewer nearly dependent functions each moved r²SCAN's repulsion by at most 0.004 eV, and at most 0.7%.", "lab_check": "This sort of pair hasn't been checked against measurements, which we have only for pairs of noble gases. Pairs of noble gases missed our check against 26 curves of 14 pairs, which were fitted to the scattering of fast beams between 1954 and 1974, and mostly come from one review (Leonas, Sov. Phys. Usp. 15, 266 (1973)). At the middles of those curves, from 0.4 to 78 eV, r²SCAN's closest approach is off by a mean 5.4% (the mark was 5%, the signed mean is +3.7% and the worst 13%), CCSD(T)'s by 5.4% and the ZBL formula's by 9.7%. In its changes between pairs, of a mean 0.61 Å, r²SCAN is off by 21% (the mark was a third), with the right sign in 219 of the 222 over 0.1 Å.", "doubts": ["CCSD(T) puts the free Zr atom's configuration that is lowest in r²SCAN 0.7 eV over another. So the two methods' curves end in unlike atoms, and r²SCAN's last few eV are less sure, as are the formulas' errors against them.", "Some of these results are doubtful; see the notes after them."], "free_atoms_in_r²SCAN": {"Cu": {"spin": 1, "highest_filled_level_eV": -4.91}, "Zr": {"spin": 4, "highest_filled_level_eV": -3.19, "spin_in_other_methods": {"LDA": 2, "ωB97M-V": 2, "Hartree–Fock": 2, "MP2": 2, "CCSD(T)": 2}}}, "energies_eV": [{"distance_Å": 0.25, "r²SCAN": 11717.6, "LDA": 11693.5, "PBE0": 11710.6, "ωB97M-V": 11716.5, "Hartree–Fock": 11721.8, "ZBL": 11807.3, "Kr–C": 11540.6, "Molière": 11595.8}, {"distance_Å": 0.3, "r²SCAN": 7531.5, "LDA": 7513.5, "PBE0": 7526.5, "ωB97M-V": 7531.0, "Hartree–Fock": 7534.0, "ZBL": 7630.0, "Kr–C": 7500.8, "Molière": 7819.2}, {"distance_Å": 0.35, "r²SCAN": 5041.8, "LDA": 5027.7, "PBE0": 5038.6, "ωB97M-V": 5042.1, "Hartree–Fock": 5045.2, "MP2": 5046.6, "CCSD(T)": 5045.6, "ZBL": 5148.5, "Kr–C": 5078.0, "Molière": 5516.9}, {"distance_Å": 0.4, "r²SCAN": 3515.2, "LDA": 3503.0, "PBE0": 3513.2, "ωB97M-V": 3515.9, "Hartree–Fock": 3521.8, "MP2": 3519.7, "CCSD(T)": 3519.6, "ZBL": 3593.3, "Kr–C": 3546.8, "Molière": 4017.9}, {"distance_Å": 0.45, "r²SCAN": 2502.8, "LDA": 2492.3, "PBE0": 2500.4, "ωB97M-V": 2503.1, "Hartree–Fock": 2506.1, "MP2": 2507.2, "CCSD(T)": 2506.0, "ZBL": 2576.9, "Kr–C": 2540.2, "Molière": 2993.6}, {"distance_Å": 0.5, "r²SCAN": 1828.2, "LDA": 1819.5, "PBE0": 1826.2, "ωB97M-V": 1828.6, "Hartree–Fock": 1830.4, "MP2": 1832.1, "CCSD(T)": 1830.8, "ZBL": 1889.3, "Kr–C": 1857.6, "Molière": 2268.2}, {"distance_Å": 0.6, "r²SCAN": 1020.3, "LDA": 1014.4, "PBE0": 1019.7, "ωB97M-V": 1021.5, "Hartree–Fock": 1023.2, "MP2": 1023.4, "CCSD(T)": 1022.7, "ZBL": 1069.8, "Kr–C": 1044.5, "Molière": 1349.3}, {"distance_Å": 0.7, "r²SCAN": 551.8, "LDA": 548.1, "PBE0": 551.4, "ωB97M-V": 552.7, "Hartree–Fock": 552.5, "MP2": 553.1, "CCSD(T)": 552.4, "ZBL": 638.3, "Kr–C": 618.8, "Molière": 829.1}, {"distance_Å": 0.8, "r²SCAN": 312.5, "LDA": 309.7, "PBE0": 312.4, "ωB97M-V": 313.3, "Hartree–Fock": 313.4, "MP2": 313.2, "CCSD(T)": 312.8, "ZBL": 395.9, "Kr–C": 381.1, "Molière": 521.0}, {"distance_Å": 0.9, "r²SCAN": 185.7, "LDA": 183.5, "PBE0": 185.7, "ωB97M-V": 186.5, "Hartree–Fock": 187.2, "MP2": 186.2, "CCSD(T)": 186.0, "ZBL": 253.1, "Kr–C": 241.7, "Molière": 332.7}, {"distance_Å": 1.0, "r²SCAN": 114.0, "LDA": 112.0, "PBE0": 114.2, "ωB97M-V": 114.8, "Hartree–Fock": 116.1, "MP2": 114.6, "CCSD(T)": 114.5, "ZBL": 165.9, "Kr–C": 156.8, "Molière": 215.2}, {"distance_Å": 1.1, "r²SCAN": 70.9, "LDA": 69.03, "PBE0": 71.19, "ωB97M-V": 71.72, "Hartree–Fock": 73.57, "MP2": 71.31, "CCSD(T)": 71.53, "ZBL": 111.0, "Kr–C": 103.4, "Molière": 140.6}, {"distance_Å": 1.2, "r²SCAN": 44.07, "LDA": 42.32, "PBE0": 44.48, "ωB97M-V": 44.94, "Hartree–Fock": 47.18, "MP2": 44.31, "CCSD(T)": 44.81, "ZBL": 75.73, "Kr–C": 69.08, "Molière": 92.65}, {"distance_Å": 1.3, "r²SCAN": 27.22, "LDA": 25.57, "PBE0": 27.71, "ωB97M-V": 28.12, "Hartree–Fock": 30.64, "MP2": 27.37, "CCSD(T)": 28.01, "ZBL": 52.54, "Kr–C": 46.63, "Molière": 61.47}, {"distance_Å": 1.4, "r²SCAN": 16.64, "LDA": 15.09, "PBE0": 17.17, "ωB97M-V": 17.56, "Hartree–Fock": 20.26, "MP2": 16.82, "CCSD(T)": 17.45, "ZBL": 37.02, "Kr–C": 31.74, "Molière": 41.03}, {"distance_Å": 1.5, "r²SCAN": 9.988, "LDA": 8.523, "PBE0": 10.53, "ωB97M-V": 10.91, "Hartree–Fock": 13.7, "MP2": 10.2, "CCSD(T)": 10.81, "ZBL": 26.46, "Kr–C": 21.74, "Molière": 27.53}, {"distance_Å": 1.6, "r²SCAN": 5.769, "LDA": 4.392, "PBE0": 6.314, "ωB97M-V": 6.687, "Hartree–Fock": 9.508, "MP2": 6.0, "CCSD(T)": 6.603, "ZBL": 19.16, "Kr–C": 14.98, "Molière": 18.55}, {"distance_Å": 1.8, "r²SCAN": 1.247, "LDA": 0.007, "PBE0": 1.797, "ωB97M-V": 2.176, "Hartree–Fock": 4.891, "MP2": 1.468, "CCSD(T)": 2.024, "ZBL": 10.41, "Kr–C": 7.203, "Molière": 8.518}, {"distance_Å": 2.0, "r²SCAN": -0.887, "LDA": -1.967, "PBE0": -0.394, "ωB97M-V": -0.014, "Hartree–Fock": 2.521, "MP2": -0.51, "CCSD(T)": -0.159, "ZBL": 5.878, "Kr–C": 3.511, "Molière": 3.961}, {"distance_Å": 2.2, "r²SCAN": -1.807, "LDA": -2.741, "PBE0": -1.405, "ωB97M-V": -1.074, "Hartree–Fock": 1.073, "MP2": -1.437, "CCSD(T)": -1.166, "ZBL": 3.426, "Kr–C": 1.73, "Molière": 1.86}], "closest_approach": {"about": "The turning point of a head-on collision with that energy in the centre-of-mass frame, by interpolating each method's energies.", "values": [{"energy_eV": 1, "distance_Å": {"r²SCAN": 1.817, "LDA": 1.738, "PBE0": 1.857, "ωB97M-V": 1.889, "MP2": 1.835, "CCSD(T)": 1.876, "ZBL": 2.691, "Kr–C": 2.357, "Molière": 2.366}, "formulas'_errors_in_%_of_r²SCAN's_distance": {"ZBL": 48.1, "Kr–C": 29.7, "Molière": 30.2}, "of_the_methods_but_Hartree–Fock": {"spread_in_%_of_r²SCAN's_distance": 8.3, "against_ZBL": "all stop the atoms closer together"}}, {"energy_eV": 3, "distance_Å": {"r²SCAN": 1.703, "LDA": 1.648, "PBE0": 1.73, "ωB97M-V": 1.75, "Hartree–Fock": 1.951, "MP2": 1.712, "CCSD(T)": 1.743, "ZBL": 2.251, "Kr–C": 2.044, "Molière": 2.073}, "formulas'_errors_in_%_of_r²SCAN's_distance": {"ZBL": 32.2, "Kr–C": 20.1, "Molière": 21.8}, "of_the_methods_but_Hartree–Fock": {"spread_in_%_of_r²SCAN's_distance": 6.0, "against_ZBL": "all stop the atoms closer together"}}, {"energy_eV": 10, "distance_Å": {"r²SCAN": 1.5, "LDA": 1.473, "PBE0": 1.51, "ωB97M-V": 1.518, "Hartree–Fock": 1.586, "MP2": 1.504, "CCSD(T)": 1.516, "ZBL": 1.814, "Kr–C": 1.71, "Molière": 1.758}, "formulas'_errors_in_%_of_r²SCAN's_distance": {"ZBL": 20.9, "Kr–C": 14.0, "Molière": 17.3}, "of_the_methods_but_Hartree–Fock": {"spread_in_%_of_r²SCAN's_distance": 3.0, "against_ZBL": "all stop the atoms closer together"}}, {"energy_eV": 30, "distance_Å": {"r²SCAN": 1.28, "LDA": 1.269, "PBE0": 1.283, "ωB97M-V": 1.286, "Hartree–Fock": 1.305, "MP2": 1.281, "CCSD(T)": 1.285, "ZBL": 1.462, "Kr–C": 1.415, "Molière": 1.478}, "formulas'_errors_in_%_of_r²SCAN's_distance": {"ZBL": 14.2, "Kr–C": 10.5, "Molière": 15.5}, "of_the_methods_but_Hartree–Fock": {"spread_in_%_of_r²SCAN's_distance": 1.4, "against_ZBL": "all stop the atoms closer together"}}, {"energy_eV": 100, "distance_Å": {"r²SCAN": 1.027, "LDA": 1.023, "PBE0": 1.028, "ωB97M-V": 1.029, "Hartree–Fock": 1.032, "MP2": 1.029, "CCSD(T)": 1.029, "ZBL": 1.127, "Kr–C": 1.108, "Molière": 1.182}, "formulas'_errors_in_%_of_r²SCAN's_distance": {"ZBL": 9.7, "Kr–C": 7.9, "Molière": 15.0}, "of_the_methods_but_Hartree–Fock": {"spread_in_%_of_r²SCAN's_distance": 0.6, "against_ZBL": "all stop the atoms closer together"}}, {"energy_eV": 300, "distance_Å": {"r²SCAN": 0.808, "LDA": 0.806, "PBE0": 0.807, "ωB97M-V": 0.808, "Hartree–Fock": 0.808, "MP2": 0.808, "CCSD(T)": 0.808, "ZBL": 0.861, "Kr–C": 0.852, "Molière": 0.924}, "formulas'_errors_in_%_of_r²SCAN's_distance": {"ZBL": 6.7, "Kr–C": 5.5, "Molière": 14.4}, "of_the_methods_but_Hartree–Fock": {"spread_in_%_of_r²SCAN's_distance": 0.3, "against_ZBL": "all stop the atoms closer together"}}, {"energy_eV": 1000, "distance_Å": {"r²SCAN": 0.603, "LDA": 0.602, "PBE0": 0.603, "ωB97M-V": 0.604, "Hartree–Fock": 0.604, "MP2": 0.604, "CCSD(T)": 0.604, "ZBL": 0.613, "Kr–C": 0.608, "Molière": 0.661}, "formulas'_errors_in_%_of_r²SCAN's_distance": {"ZBL": 1.5, "Kr–C": 0.8, "Molière": 9.5}, "of_the_methods_but_Hartree–Fock": {"spread_in_%_of_r²SCAN's_distance": 0.2, "against_ZBL": "all stop the atoms closer together"}}, {"energy_eV": 3000, "distance_Å": {"r²SCAN": 0.4229, "LDA": 0.4223, "PBE0": 0.4228, "ωB97M-V": 0.4229, "Hartree–Fock": 0.4232, "MP2": 0.4231, "CCSD(T)": 0.4231, "ZBL": 0.4267, "Kr–C": 0.4247, "Molière": 0.4496}, "formulas'_errors_in_%_of_r²SCAN's_distance": {"ZBL": 0.9, "Kr–C": 0.4, "Molière": 6.3}, "of_the_methods_but_Hartree–Fock": {"spread_in_%_of_r²SCAN's_distance": 0.2, "against_ZBL": "all stop the atoms closer together"}}]}, "momentum_transfer_cross_section": {"about": "The classical scattering integral of 1 − cos θ over the impact area, at that energy in the centre-of-mass frame, by our own quadrature. A calculated curve counts only where it's positive, so the pair's attraction is left out. The nuclear stopping is the energy that the moving atom loses to one at rest, integrated over the impact area, and so is that area times half its loss in a head-on collision. It's for the elements' mean masses, and leaves out electronic stopping.", "values": [{"energy_eV": 100, "area_Å²": {"r²SCAN": 3.83, "LDA": 3.8, "PBE0": 3.83, "ωB97M-V": 3.84, "MP2": 3.83, "CCSD(T)": 3.84, "ZBL": 4.67, "Kr–C": 4.49, "Molière": 5.03}, "formulas'_errors_in_%_of_r²SCAN's_area": {"ZBL": 22.0, "Kr–C": 17.3, "Molière": 31.5}, "nuclear_stopping": {"Cu on Zr": {"energy_in_the_laboratory_eV": 170, "eV_Å²": {"r²SCAN": 314.0, "ZBL": 383.0}}, "Zr on Cu": {"energy_in_the_laboratory_eV": 244, "eV_Å²": {"r²SCAN": 451.0, "ZBL": 551.0}}}}, {"energy_eV": 300, "area_Å²": {"r²SCAN": 2.42, "LDA": 2.41, "PBE0": 2.42, "ωB97M-V": 2.42, "MP2": 2.42, "CCSD(T)": 2.42, "ZBL": 2.8, "Kr–C": 2.74, "Molière": 3.18}, "formulas'_errors_in_%_of_r²SCAN's_area": {"ZBL": 15.8, "Kr–C": 13.2, "Molière": 31.5}, "nuclear_stopping": {"Cu on Zr": {"energy_in_the_laboratory_eV": 509, "eV_Å²": {"r²SCAN": 596.0, "ZBL": 690.0}}, "Zr on Cu": {"energy_in_the_laboratory_eV": 731, "eV_Å²": {"r²SCAN": 856.0, "ZBL": 991.0}}}}, {"energy_eV": 1000, "area_Å²": {"r²SCAN": 1.38, "LDA": 1.37, "PBE0": 1.38, "ωB97M-V": 1.38, "MP2": 1.38, "CCSD(T)": 1.38, "ZBL": 1.47, "Kr–C": 1.45, "Molière": 1.72}, "formulas'_errors_in_%_of_r²SCAN's_area": {"ZBL": 7.2, "Kr–C": 5.4, "Molière": 25.1}, "nuclear_stopping": {"Cu on Zr": {"energy_in_the_laboratory_eV": 1697, "eV_Å²": {"r²SCAN": 1130.0, "ZBL": 1210.0}}, "Zr on Cu": {"energy_in_the_laboratory_eV": 2436, "eV_Å²": {"r²SCAN": 1620.0, "ZBL": 1740.0}}}}, {"energy_eV": 3000, "area_Å²": {"r²SCAN": 0.734, "LDA": 0.732, "PBE0": 0.733, "ωB97M-V": 0.734, "MP2": 0.735, "CCSD(T)": 0.735, "ZBL": 0.748, "Kr–C": 0.74, "Molière": 0.857}, "formulas'_errors_in_%_of_r²SCAN's_area": {"ZBL": 1.9, "Kr–C": 0.8, "Molière": 16.7}, "nuclear_stopping": {"Cu on Zr": {"energy_in_the_laboratory_eV": 5090, "eV_Å²": {"r²SCAN": 1810.0, "ZBL": 1840.0}}, "Zr on Cu": {"energy_in_the_laboratory_eV": 7307, "eV_Å²": {"r²SCAN": 2600.0, "ZBL": 2650.0}}}}]}, "electronic_states": {"about": "In r²SCAN. The screening is the energy as a share of the bare nuclei's repulsion. The spin is the excess of electrons with one spin over those with the other, or 2S. Where S² is well over S(S + 1), the determinant mixes several spin states, and its spin needn't be the true ground state's. Other methods' spins are given where their lowest configuration's differs. A dipole is positive if the second atom's end is. The next configuration's energy is over the lowest's, and is given only where one that was run lies within 1 eV. It has to differ in its numbers of σ, π, δ or φ electrons, or of doubly filled orbitals.", "values": [{"distance_Å": 0.25, "screening": 0.175, "electrons": "28 σ, 28 π, 12 δ, 1 φ", "spin": 1, "S²": 0.75, "highest_filled_level_eV": -4.61, "dipole_D": -1.19, "next_configuration_eV": 0.82, "starts_tried": 15}, {"distance_Å": 0.3, "screening": 0.135, "electrons": "29 σ, 28 π, 12 δ", "spin": 1, "S²": 0.76, "highest_filled_level_eV": -4.54, "dipole_D": 1.95, "starts_tried": 7}, {"distance_Å": 0.35, "screening": 0.106, "electrons": "28 σ, 29 π, 12 δ", "spin": 1, "S²": 0.75, "highest_filled_level_eV": -3.19, "dipole_D": 3.56, "next_configuration_eV": 0.37, "starts_tried": 7}, {"distance_Å": 0.4, "screening": 0.0842, "electrons": "29 σ, 28 π, 12 δ", "spin": 1, "S²": 0.75, "highest_filled_level_eV": -3.29, "dipole_D": -0.72, "next_configuration_eV": 0.74, "starts_tried": 7}, {"distance_Å": 0.45, "screening": 0.0674, "electrons": "28 σ, 29 π, 12 δ", "spin": 1, "S²": 0.76, "highest_filled_level_eV": -2.68, "dipole_D": 3.4, "next_configuration_eV": 0.25, "starts_tried": 17}, {"distance_Å": 0.5, "screening": 0.0547, "electrons": "28 σ, 29 π, 12 δ", "spin": 1, "S²": 0.76, "highest_filled_level_eV": -3.38, "dipole_D": 2.68, "next_configuration_eV": 0.72, "starts_tried": 17}, {"distance_Å": 0.6, "screening": 0.0367, "electrons": "29 σ, 30 π, 10 δ", "spin": 5, "S²": 8.75, "highest_filled_level_eV": -3.65, "dipole_D": 4.38, "spin_in_other_methods": {"LDA": 3, "ωB97M-V": 3, "MP2": 3, "CCSD(T)": 3}, "next_configuration_eV": 0.24, "starts_tried": 25}, {"distance_Å": 0.7, "screening": 0.0231, "electrons": "30 σ, 30 π, 9 δ", "spin": 3, "S²": 3.78, "highest_filled_level_eV": -3.94, "dipole_D": 4.22, "next_configuration_eV": 0.47, "starts_tried": 25}, {"distance_Å": 0.8, "screening": 0.015, "electrons": "30 σ, 30 π, 9 δ", "spin": 3, "S²": 3.78, "highest_filled_level_eV": -3.87, "dipole_D": 4.76, "next_configuration_eV": 0.71, "starts_tried": 23}, {"distance_Å": 0.9, "screening": 0.01, "electrons": "30 σ, 30 π, 9 δ", "spin": 3, "S²": 3.77, "highest_filled_level_eV": -3.95, "dipole_D": 5.15, "next_configuration_eV": 0.71, "starts_tried": 24}, {"distance_Å": 1.0, "screening": 0.00682, "electrons": "30 σ, 30 π, 9 δ", "spin": 3, "S²": 3.77, "highest_filled_level_eV": -4.03, "dipole_D": 5.31, "next_configuration_eV": 0.65, "starts_tried": 26}, {"distance_Å": 1.1, "screening": 0.00467, "electrons": "30 σ, 30 π, 9 δ", "spin": 3, "S²": 3.77, "highest_filled_level_eV": -4.02, "dipole_D": 5.24, "next_configuration_eV": 0.59, "starts_tried": 27}, {"distance_Å": 1.2, "screening": 0.00317, "electrons": "30 σ, 30 π, 9 δ", "spin": 3, "S²": 3.77, "highest_filled_level_eV": -3.96, "dipole_D": 5.07, "next_configuration_eV": 0.55, "starts_tried": 28}, {"distance_Å": 1.3, "screening": 0.00212, "electrons": "30 σ, 30 π, 9 δ", "spin": 3, "S²": 3.77, "highest_filled_level_eV": -3.86, "dipole_D": 4.92, "next_configuration_eV": 0.52, "starts_tried": 26}, {"distance_Å": 1.4, "screening": 0.00139, "electrons": "30 σ, 30 π, 9 δ", "spin": 3, "S²": 3.77, "highest_filled_level_eV": -3.73, "dipole_D": 4.83, "next_configuration_eV": 0.47, "starts_tried": 29}, {"distance_Å": 1.5, "screening": 0.000897, "electrons": "30 σ, 30 π, 9 δ", "spin": 3, "S²": 3.77, "highest_filled_level_eV": -3.57, "dipole_D": 4.73, "next_configuration_eV": 0.37, "starts_tried": 28}, {"distance_Å": 1.6, "screening": 0.000553, "electrons": "30 σ, 30 π, 9 δ", "spin": 3, "S²": 3.77, "highest_filled_level_eV": -3.43, "dipole_D": 4.59, "next_configuration_eV": 0.24, "starts_tried": 25}, {"distance_Å": 1.8, "screening": 0.000134, "electrons": "31 σ, 29 π, 9 δ", "spin": 3, "S²": 3.77, "highest_filled_level_eV": -3.72, "dipole_D": 2.17, "next_configuration_eV": 0.05, "starts_tried": 25}, {"distance_Å": 2.0, "screening": -0.000106, "electrons": "31 σ, 29 π, 9 δ", "spin": 3, "S²": 3.77, "highest_filled_level_eV": -3.62, "dipole_D": 1.85, "next_configuration_eV": 0.3, "starts_tried": 26}, {"distance_Å": 2.2, "screening": -0.000238, "electrons": "31 σ, 29 π, 9 δ", "spin": 3, "S²": 3.77, "highest_filled_level_eV": -3.57, "dipole_D": 1.69, "next_configuration_eV": 0.3, "starts_tried": 26}]}, "convergence_with_the_basis": [{"distance_Å": 0.45, "r²SCAN_eV": {"double_zeta": 2533.0, "triple_zeta": 2502.8, "quadruple_zeta": 2499.1}, "triple_over_quadruple_in_%": 0.1}, {"distance_Å": 0.8, "r²SCAN_eV": {"double_zeta": 315.1, "triple_zeta": 312.5, "quadruple_zeta": 311.9}, "triple_over_quadruple_in_%": 0.2}, {"distance_Å": 1.3, "r²SCAN_eV": {"double_zeta": 27.51, "triple_zeta": 27.22, "quadruple_zeta": 27.06}, "triple_over_quadruple_in_%": 0.6}, {"distance_Å": 1.6, "r²SCAN_eV": {"double_zeta": 5.851, "triple_zeta": 5.769, "quadruple_zeta": 5.722}, "triple_over_quadruple_in_%": 0.8}], "against_VASP": {"about": "How close VASP's PAW files can come. These are other runs than those above: r²SCAN without spin and with Fermi smearing of 0.3 eV, for the pair and its atoms, so that both codes treat spin and occupations alike. The values are free energies. VASP had its PBE-made files, a cubic box of 11 Å and the stated cutoff. Its error is against PySCF with all electrons, and includes those of its frozen cores, its overlapping spheres, its cutoff and its box, and that of PySCF's basis. The box's reached 3.5% in tests with Cs, at 3 eV. VASP's error is given as a percentage only where the all-electron repulsion is over 3 eV. A null is a run that didn't converge or finish, as VASP's may not where its spheres overlap far.", "values": [{"distance_Å": 0.9, "all_electrons_eV": 185.4, "VASP_eV": {"Cu and Zr_sv at 400 eV": 130.4, "Cu_pv and Zr_sv at 400 eV": 148.2, "Cu_sv_GW and Zr_sv_GW at 900 eV": 231.8}, "error_in_%": {"Cu and Zr_sv at 400 eV": -29.7, "Cu_pv and Zr_sv at 400 eV": -20.0, "Cu_sv_GW and Zr_sv_GW at 900 eV": 25.0}}, {"distance_Å": 1.0, "all_electrons_eV": 113.6, "VASP_eV": {"Cu and Zr_sv at 400 eV": 78.68, "Cu_pv and Zr_sv at 400 eV": 92.47, "Cu_sv_GW and Zr_sv_GW at 900 eV": 132.3}, "error_in_%": {"Cu and Zr_sv at 400 eV": -30.8, "Cu_pv and Zr_sv at 400 eV": -18.6, "Cu_sv_GW and Zr_sv_GW at 900 eV": 16.5}}, {"distance_Å": 1.1, "all_electrons_eV": 70.51, "VASP_eV": {"Cu and Zr_sv at 400 eV": 52.09, "Cu_pv and Zr_sv at 400 eV": 61.23, "Cu_sv_GW and Zr_sv_GW at 900 eV": 76.96}, "error_in_%": {"Cu and Zr_sv at 400 eV": -26.1, "Cu_pv and Zr_sv at 400 eV": -13.2, "Cu_sv_GW and Zr_sv_GW at 900 eV": 9.1}}, {"distance_Å": 1.2, "all_electrons_eV": 43.63, "VASP_eV": {"Cu and Zr_sv at 400 eV": 35.03, "Cu_pv and Zr_sv at 400 eV": 39.53, "Cu_sv_GW and Zr_sv_GW at 900 eV": 45.52}, "error_in_%": {"Cu and Zr_sv at 400 eV": -19.7, "Cu_pv and Zr_sv at 400 eV": -9.4, "Cu_sv_GW and Zr_sv_GW at 900 eV": 4.3}}, {"distance_Å": 1.3, "all_electrons_eV": 26.73, "VASP_eV": {"Cu and Zr_sv at 400 eV": 23.35, "Cu_pv and Zr_sv at 400 eV": 26.01, "Cu_sv_GW and Zr_sv_GW at 900 eV": 27.11}, "error_in_%": {"Cu and Zr_sv at 400 eV": -12.6, "Cu_pv and Zr_sv at 400 eV": -2.7, "Cu_sv_GW and Zr_sv_GW at 900 eV": 1.4}}, {"distance_Å": 1.4, "all_electrons_eV": 16.09, "VASP_eV": {"Cu and Zr_sv at 400 eV": 15.36, "Cu_pv and Zr_sv at 400 eV": 17.15, "Cu_sv_GW and Zr_sv_GW at 900 eV": 16.07}, "error_in_%": {"Cu and Zr_sv at 400 eV": -4.5, "Cu_pv and Zr_sv at 400 eV": 6.6, "Cu_sv_GW and Zr_sv_GW at 900 eV": -0.1}}, {"distance_Å": 1.5, "all_electrons_eV": 9.385, "VASP_eV": {"Cu and Zr_sv at 400 eV": 9.78, "Cu_pv and Zr_sv at 400 eV": 10.86, "Cu_sv_GW and Zr_sv_GW at 900 eV": 9.316}, "error_in_%": {"Cu and Zr_sv at 400 eV": 4.2, "Cu_pv and Zr_sv at 400 eV": 15.7, "Cu_sv_GW and Zr_sv_GW at 900 eV": -0.7}}, {"distance_Å": 1.6, "all_electrons_eV": 5.122, "VASP_eV": {"Cu and Zr_sv at 400 eV": 5.776, "Cu_pv and Zr_sv at 400 eV": 6.247, "Cu_sv_GW and Zr_sv_GW at 900 eV": 5.07}, "error_in_%": {"Cu and Zr_sv at 400 eV": 12.8, "Cu_pv and Zr_sv at 400 eV": 22.0, "Cu_sv_GW and Zr_sv_GW at 900 eV": -1.0}}, {"distance_Å": 1.8, "all_electrons_eV": 0.581, "VASP_eV": {"Cu and Zr_sv at 400 eV": 0.913, "Cu_pv and Zr_sv at 400 eV": 0.855, "Cu_sv_GW and Zr_sv_GW at 900 eV": 0.553}}, {"distance_Å": 2.0, "all_electrons_eV": -1.371, "VASP_eV": {"Cu and Zr_sv at 400 eV": -1.273, "Cu_pv and Zr_sv at 400 eV": -1.327, "Cu_sv_GW and Zr_sv_GW at 900 eV": -1.387}}, {"distance_Å": 2.2, "all_electrons_eV": -2.161, "VASP_eV": {"Cu and Zr_sv at 400 eV": -2.122, "Cu_pv and Zr_sv at 400 eV": -2.155, "Cu_sv_GW and Zr_sv_GW at 900 eV": -2.169}}]}, "notes_on_the_results": {"doubts": ["At 1, 1.1, 1.2, 1.3, 1.4, 1.5, 1.6, 1.8, 2 Å a coupled-cluster amplitude is over 0.25, so one determinant describes the pair poorly, and MP2 and CCSD(T) are less sure there."]}, "run_times": ["a free atom's levels in PySCF, in r²SCAN and then Hartree–Fock, to choose its frozen core, 2 runs (1 atoms): 3 to 7 s each on 16 vCPUs (AMD EPYC).", "all-electron runs of a free atom in PySCF: a search of its configurations in r²SCAN, and then LDA, PBE0, ωB97M-V, Hartree–Fock, MP2 and CCSD(T), 2 runs (1 atoms): 24 to 171 s each on 16 vCPUs (AMD EPYC, Intel Xeon).", "all-electron runs of the pair at each distance in PySCF: a search of its configurations in r²SCAN, and then LDA, PBE0, ωB97M-V, Hartree–Fock, MP2 and CCSD(T) (2 atoms): 5,062 s on 32 vCPUs (AMD EPYC).", "a search of the pair's configurations, in all-electron Hartree–Fock in PySCF (2 atoms): 5,583 s on 16 vCPUs (AMD EPYC).", "all-electron runs of a free atom in PySCF, from each high-spin filling of its s and d orbitals: r²SCAN, LDA, PBE0, ωB97M-V, Hartree–Fock, MP2 and CCSD(T), 2 runs (1 atoms): 30 to 260 s each on 16 vCPUs (AMD EPYC).", "all-electron r²SCAN single points without spin in PySCF, of the pair and its atoms (2 atoms): 197 s on 16 vCPUs (Intel Xeon)."]}